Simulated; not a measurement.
{"formula": "TmCrO4", "space_group": "I4_122", "property": "effective masses", "method": {"name": "r²SCAN+U without spin–orbit coupling or phonons, as the bare bands' conductivity masses, averaged over each edge's carriers at 300 K", "program": "Our DFT code and BoltzTraP2 26.3.1"}, "notes": ["A carrier's mass is the harmonic mean over directions.", "The distance to the next band is the least at one k-point, among the states within 0.1 eV of the edge.", "A density-of-states mass is that of one band with both spins which would hold as many carriers.", "Real 4f levels, which are left out, can lie within the gap, and then take the place of a band edge.", "The moments are held in their order, which a real crystal may have lost at 300 K. Another order, even of nearly the same energy, can halve or double a heavy mass.", "These masses can depend strongly on the U, and with the same U two codes differed by a quarter in one of our tests. Real carriers in such a crystal may hop as small polarons, which are left out.", "Coordinates of k are in the reciprocal axes of the conventional cell.", "The remaining notes are on the crystal's structure and ground state.", "Tm is calculated as trivalent, with its 4f electrons held in the core, so their moment and levels are left out. Its PAW file is pslibrary's, regenerated with an added f projector that was set by agreement with VASP.", "Tm's empty 4f level may really lie below the conduction band, and narrow the gap.", "r²SCAN+U can choose the wrong magnetic order, or give one to a crystal that really has none.", "With a U, an order of the d orbitals can distort a crystal far more than it really does."], "caution": "Some of these results are doubtful; see the notes after them.", "values": {"electron_mass_mₑ": 4.1, "electron_masses_by_direction_mₑ": {"in the ab plane": 6.5, "along c": 2.3}, "electron_density_of_states_mass_mₑ": 6.0, "effective_density_of_conduction_states_at_300_K_per_cm3": 3.7e+20, "conduction_bottom_at": "near k = (0.22, 0.22, 0)", "distance_to_the_next_conduction_band_of_its_spin_eV": 0.27, "distance_to_the_conduction_bottom_of_the_other_spin_eV": 0.66, "hole_mass_mₑ": 4.7, "hole_masses_by_direction_mₑ": {"in the ab plane": 8.5, "along c": 2.5}, "hole_density_of_states_mass_mₑ": 7.4, "effective_density_of_valence_states_at_300_K_per_cm3": 5.1e+20, "valence_top_at": "near k = (0.5, 0.5, 0.43)", "distance_to_the_next_valence_band_of_its_spin_eV": 0.0, "distance_to_the_valence_top_of_the_other_spin_eV": 2.07}, "structure": {"cell": {"a": 7.012, "c": 6.173}, "sites": [["Tm", "4a", 0, 0, 0], ["Cr", "4b", 0, 0, 0.5], ["O", "16g", 0.0047, 0.1848, 0.3237]], "relaxed_in": "r²SCAN+U (U = 1 eV on Cr)", "starting_structure": "a measured one from the Crystallography Open Database"}, "ground_state": {"method": "r²SCAN+U", "program": "our DFT code", "energy_above_hull_meV_per_atom": 0, "magnetic_order_without_4f_moments": "ferromagnetic"}, "notes_on_the_results": {"notes": ["HSE06 puts the conduction bottom at Γ, so the electrons' masses may differ from these.", "The gap of these bands, 0.38 eV, is well under HSE06's, 1.93, but HSE06 can overstate the gaps of such compounds, so either may be the nearer.", "The real crystal may be a metal, without these band edges.", "The remaining notes are on the crystal's structure and ground state.", "The crystal's structure is within 0.1 Å of space group I4_1/amd.", "The crystal's relaxation began in space group I4_1/amd with 12 atoms in the primitive cell, and didn't keep that symmetry.", "Learned potentials relaxed some other structures of this formula and put them higher, and DFT didn't calculate them, so one may still be lower.", "In our tests on oxides of tetravalent or pentavalent Cr, so narrow a gap in r²SCAN with a U was typically a quarter of HSE06's. So it may be several times too narrow, though the only one that we could set against measurement was too wide."], "on_the_method": {"known_error": "We have no test on magnets or on bands as narrow as its electrons' and holes', whose masses depend strongly on the functional and the U, and whose real carriers often hop as small polarons."}}, "run_times": {"this_property": ["Our DFT code, r²SCAN+U single point with band energies, 5 runs (12 atoms, 256 k-points, spin-polarised): from 14 s (bands at 117 k-points) to 38 s (bands at 320 k-points) on 16 vCPUs (AMD EPYC), summing to 2.2 min.", "Our DFT code, r²SCAN+U single point with band energies (12 atoms, 256 k-points, bands at 1 k-point, spin-polarised): 29 s on 4 vCPUs (AMD EPYC).", "BoltzTraP2, band interpolation and Boltzmann transport (12 atoms, 4 bands, 349 irreducible k-points): 9 s on 4 vCPUs (AMD EPYC).", "Together these used 37 vCPU-minutes."]}}